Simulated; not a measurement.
{"subject": "Diffusion of one Ir adatom on Ir(111) with a quarter monolayer of Cl", "series": ["Adatoms on Ir(111) with a quarter monolayer of Cl, in which the adatom changes", "Ir adatoms on Ir(111), with a quarter monolayer of an adsorbate, in which the adsorbate changes"], "substrate": "The cell has Ir₆₄Cl₄ and one adatom, in 10.83 × 10.83 Å at 60°, and is 23.7 Å high. It was cut from the fcc crystal (a = 3.830 Å in PBEsol), with close-packed rows along x, and its lowest 32 atoms are held. The added element's arrangement is a chosen model, p(2×2) and begun in the fcc hollows, and wasn't compared with others, such as mixed, clustered or misfitted ones. The clean slab was relaxed in each semilocal method, also from one random shake, which found nothing lower by over 0.02 eV. No other reconstruction was tried, whatever the real face does.", "method": {"PBEsol": "Plane-wave PAW in the DFT code, with a cutoff of 420 eV (the middle of a smooth one), 3 × 3 k-points centred on Γ, Gaussian smearing of 0.15 eV extrapolated to zero, and a dipole correction. Sites and saddles were run without spin, unless a test of each found a lower magnetic state. Each site and saddle is converged to 0.03 eV/Å on DFT's own forces, and each saddle's DFT curvature along its path is negative or nearly zero, unless a doubt says otherwise. Forces had an SCF tolerance of 1e-6 eV an atom, which is looser than the default. Each energy had the default, and the program's search for lower electronic states. In a magnetic slab that search keeps the order of the slab's moments.", "r²SCAN+rVV10": "Converged in the same way at its own lattice constant (+0.1%), with a cutoff of 570 eV. Its points began at PBEsol's, and it had no search of its own for other sites or paths.", "RPBE": "Converged in the same way at its own lattice constant (+1.5%), with a cutoff of 420 eV. PBEsol's points didn't give its barriers, so it had a search of its own, from those paths.", "search": "The learned potential PET-MAD-S v1.6.0 and then PET-OMAD-S v1.0.0, corrected to this case's 154 PBEsol points, proposed the structures. From 10 unlike places it found 12 sites and traced 40 paths between sites. Exchange with the surface's atoms isn't covered. Every energy here is DFT's, but which sites a saddle joins, and the stability of each point in other directions, rest on that corrected potential.", "left_out": "The energies have no zero-point or thermal part, and no spin–orbit coupling. The cell is neutral, and the surface has no defects but those named."}, "known_errors": ["No measurement on a strained, capped, alloyed or partly covered metal was compared. Against 87 measured barriers on flat faces, mostly of metals, r²SCAN+rVV10's median error is 26% (0.08 eV), more often too high than too low, which misses our mark of 20%. Between cases that share an adatom or a substrate and differ by over 0.1 eV, it has the right order in 169 of 186 pairs, with a mean error of 47% of the mean difference. The measurements have errors too, and those of different laboratories sometimes differ severalfold. On the 67 that all three have, the median errors are 25% in r²SCAN+rVV10, 26% in PBEsol and 19% in RPBE.", "Against 26 measured adsorption energies of metal atoms, nearly all on metals, r²SCAN+rVV10's median error is 26% (0.53 eV; always guessing the measured median gives 15%), and it binds too strongly in 21. That misses our mark of 10%.", "A harder search from other starts, begun on another potential, was made for 24 random cases of this sort. It changed none of 31 barriers by over 0.03 eV, and 2 more had a value in only one of the searches. Rearranged structures are only met by chance, and it met one over 0.1 eV below the usual search's lowest in 1 of those cases. In one its lowest site was 1.6 eV (20%) higher.", "In 15 random cases on flat metals, two more layers with a finer k-mesh and more vacuum changed barriers by a mean of 0.01 eV (2% of their mean size) and at most 0.03 eV, and adsorption energies by a mean of 0.04 eV (1% or less of their mean size) and at most 0.14 eV. In 1 case the larger cell gave no barrier. In one more the two cells' lowest sites were unlike structures, 2.8 eV apart.", "In 11 random cases on flat metals, a wider cell changed barriers by a mean of 0.01 eV (3% of their mean size) and at most 0.07 eV, and adsorption energies by a mean of 0.04 eV (1% of their mean size) and at most 0.11 eV. In one more the two cells' lowest sites were unlike structures, 1.1 eV apart."], "meanings": "An adsorption energy is from the clean slab and the free atom, and is negative where the atom binds. A barrier for hopping is the highest saddle on the lowest route that was found from the adatom's lowest site to a copy of it, less that site's energy. A structure counts as rearranged, and not as a site, if an atom of the slab has left its place, or if the adatom lies over 2 Å below where it would touch the slab from above (by covalent radii). The capping Cl isn't counted in that height, so a site may lie between the caps or under them. At a site the Cl may have moved to the next hollow, but not off the slab.", "doubts": ["Some of these results are doubtful; see the notes after them."], "energies_eV": {"barrier for hopping, in the easiest direction": {"PBEsol": 0.358, "r²SCAN+rVV10": 0.395}, "adsorption energy": {"PBEsol": -6.946, "r²SCAN+rVV10": -6.2}, "adsorption energy in the rearranged structure": {"PBEsol": -7.121}}, "not_found": ["RPBE has no barrier for hopping in the easiest direction, as the paths that were tried lead down into a rearranged structure.", "The adsorption energy isn't given in RPBE. Near PBEsol's site it converged to -5.98 eV, in a structure that its search didn't count as a site, and the lowest one that it did count has -4.83 eV."], "agreement_between_methods": ["The barrier for hopping spans 0.037 eV among these 2 methods, or 10% of their mean size.", "The adsorption energy spans 0.746 eV among these 2 methods, or 11% of their mean size.", "They agree on the sign of each energy that more than one of them gives."], "routes_in_PBEsol": {"barrier for hopping, in the easiest direction": "Routes of this height span the whole plane. On the corrected potential one of them has 10 moves, of 0.1, 0.4, 0.3, 0.4, 2.8, 0.4, 0.3, 0.4, 0.0 and 1.8 Å, and advances by (2.7, -4.7) Å. A move of under 0.3 Å is the surface's own rearrangement, such as a dimer's flip."}, "sites_and_saddles_in_PBEsol": {"lowest site": {"nearest_neighbours_A": "1 Cl at 2.24, 1 Cl at 2.26, 1 Ir at 2.47, 1 Ir at 2.48, 1 Ir at 2.82", "height_over_the_clean_slab's_outermost_atom_A": 0.1, "most_displaced_atom_of_the_slab": "Cl, by 1.88 Å, with its neighbours 1 Ir at 2.26, 1 Ir at 2.47 Å", "adatom's_Bader_charge_e": 0.32, "adatom's_Hirshfeld_moment_muB": 0.0, "change_in_the_work_function_eV": 0.15, "atoms_around_the_adatom_A": "Ir 0.00 0.00 0.00; Cl 1.86 1.06 0.66; Cl -1.92 -1.09 0.49; Ir 0.50 -1.37 -2.00; Ir -0.95 1.08 -2.02; Ir 1.82 1.03 -1.89; Ir -2.30 -1.30 -1.94; Ir 0.47 3.41 -2.02; Ir 3.19 -1.31 -2.04"}, "saddle of the hop": {"energy_over_the_lowest_site_eV": 0.358, "nearest_neighbours_A": "1 Cl at 2.33, 1 Cl at 2.40, 1 Cl at 2.41, 1 Ir at 2.57, 1 Ir at 2.58, 1 Ir at 2.64", "height_over_the_clean_slab's_outermost_atom_A": 0.11, "most_displaced_atom_of_the_slab": "Cl, by 2.04 Å, with its neighbours 1 Ir at 2.40, 1 Ir at 2.46 Å", "adatom's_Bader_charge_e": 0.37, "adatom's_Hirshfeld_moment_muB": 0.0, "change_in_the_work_function_eV": 0.43, "adatom's_rough_share_of_the_motion_along_the_path": 0.37, "atoms_around_the_adatom_A": "Ir 0.00 0.00 0.00; Cl 0.01 2.29 0.39; Cl -1.94 -1.36 0.38; Cl 1.95 -1.36 0.38; Ir -1.36 0.74 -2.06; Ir 1.37 0.74 -2.06; Ir 0.00 -1.63 -2.07; Ir 0.00 3.09 -1.94; Ir -2.71 -1.64 -1.93; Ir 2.71 -1.64 -1.93"}, "other site 1": {"energy_over_the_lowest_site_eV": 0.028, "nearest_neighbours_A": "2 Cl at 2.26, 1 Ir at 2.46, 2 Ir at 2.71", "height_over_the_clean_slab's_outermost_atom_A": 0.17, "most_displaced_atom_of_the_slab": "Cl, by 1.22 Å, with its neighbours 1 Ir at 2.26, 1 Ir at 2.52 Å", "adatom's_Bader_charge_e": 0.28, "adatom's_Hirshfeld_moment_muB": 0.0, "change_in_the_work_function_eV": 0.1, "atoms_around_the_adatom_A": "Ir 0.00 0.00 0.00; Cl 2.15 0.59 0.36; Cl -2.15 0.59 0.36; Ir 0.00 1.24 -2.13; Ir -1.34 -1.15 -2.06; Ir 1.34 -1.15 -2.06; Ir -2.72 1.19 -2.02; Ir 2.72 1.19 -2.02; Ir 0.00 -3.47 -2.07"}, "other site 2": {"energy_over_the_lowest_site_eV": 0.187, "nearest_neighbours_A": "2 Cl at 2.25, 1 Ir at 2.47, 1 Ir at 2.71, 1 Ir at 2.72", "height_over_the_clean_slab's_outermost_atom_A": 0.18, "most_displaced_atom_of_the_slab": "Cl, by 2.01 Å, with its neighbours 1 Ir at 2.25, 1 Ir at 2.54 Å", "adatom's_Bader_charge_e": 0.28, "adatom's_Hirshfeld_moment_muB": 0.0, "change_in_the_work_function_eV": 0.11, "atoms_around_the_adatom_A": "Ir 0.00 0.00 0.00; Cl -2.15 -0.56 0.35; Cl 2.14 -0.59 0.37; Ir -0.01 -1.26 -2.12; Ir 1.32 1.14 -2.07; Ir -1.34 1.13 -2.08; Ir 2.71 -1.19 -2.03; Ir -2.76 -1.19 -2.03; Ir 0.01 3.49 -2.08"}, "rearranged structure": {"energy_over_the_lowest_site_eV": -0.175, "nearest_neighbours_A": "1 Cl at 2.21, 2 Ir at 2.45, 1 Ir at 2.48", "height_over_the_clean_slab's_outermost_atom_A": -0.03, "most_displaced_atom_of_the_slab": "Cl, by 2.59 Å, with its neighbours 1 Ir at 2.21 Å", "adatom's_Bader_charge_e": 0.32, "adatom's_Hirshfeld_moment_muB": 0.0, "change_in_the_work_function_eV": 0.68, "atoms_around_the_adatom_A": "Ir 0.00 0.00 0.00; Cl 0.41 0.16 2.16; Ir -1.33 0.90 -1.85; Ir 0.08 -1.59 -1.87; Ir 1.49 0.88 -1.78; Cl -2.25 -1.31 0.52; Ir -2.64 -1.54 -1.80; Ir 2.81 -1.50 -1.87; Ir 0.09 3.20 -1.89; Ir 0.08 0.05 -4.06; Cl 2.81 -3.09 0.01"}}, "in_the_other_searches": {"RPBE": {"lowest site": {"nearest_neighbours_A": "1 Cl at 2.28, 1 Cl at 2.33, 1 Cl at 2.34, 1 Ir at 2.50", "size_of_the_adatom's_moment_muB": 0.0}}}, "clean_surface": {"work_function_eV": {"PBEsol": 4.87, "r²SCAN+rVV10": 5.05, "RPBE": 4.98}, "largest_Hirshfeld_moment_of_an_atom_muB": {"PBEsol": 0.0, "r²SCAN+rVV10": 0.41, "RPBE": 0.0}}, "free_atom": {"moment_muB": {"PBEsol": 3.0, "r²SCAN+rVV10": 3.0, "RPBE": 3.0}}, "notes_on_the_results": {"doubts": ["PBEsol converged on a lower minimum than the one given, which the search's last paths don't include, so it may have missed a lower site.", "The search met a structure in which the atom has gone beneath the surface, or displaced or reacted with its atoms, and which is 0.17 eV lower in PBEsol and 1.14 eV lower in RPBE. So any barriers are those of a metastable adatom, and the barrier to that structure, which wasn't calculated, may be lower.", "In PBEsol a path between sites that is lower than the hop leads down into a rearranged structure, on the corrected potential. It wasn't counted as a hop, so the atom may well sink or react before it hops, and no rates are given.", "The clean slab is magnetic in r²SCAN+rVV10 (up to 0.41 μB on an atom), but not in PBEsol and RPBE. That magnetism may be an error of the functional, which its values then carry."]}, "run_times": ["r²SCAN+rVV10 relaxation of a bulk metal in the DFT code (1 atoms): 12 s on 8 vCPUs (AMD EPYC).", "r²SCAN+rVV10 relaxation of a clean slab (68 atoms): 1,620 s on 16 vCPUs (AMD EPYC).", "PBEsol relaxation of a bulk metal in the DFT code (1 atoms): 8 s on 8 vCPUs (AMD EPYC).", "PBEsol relaxation of a clean slab, 2 runs (68 atoms): 102 to 340 s each on 16 vCPUs (Intel Xeon).", "search for sites and paths on the learned potential PET-MAD-S v1.6.0 (69 atoms): 446 s on 8 vCPUs (AMD EPYC).", "PBEsol single points that steer the search in the DFT code, 17 runs (69 atoms): 30 to 241 s each on 16 vCPUs (AMD EPYC, Intel Xeon).", "search for sites and paths on the learned potential PET-OMAD-S v1.0.0, corrected to the DFT points so far, 3 runs (69 atoms): 349 to 1,701 s each on 8 vCPUs (AMD EPYC).", "PBEsol points that settle a minimum, and its search for lower states, in the DFT code, 13 runs (69 atoms): 253 to 1,374 s each on 16 vCPUs (AMD EPYC, Intel Xeon).", "PBEsol points that settle a saddle, and its search for lower states, in the DFT code, 9 runs (69 atoms): 275 to 962 s each on 16 vCPUs (AMD EPYC, AMD EPYC 9755, Intel Xeon).", "search for sites and paths on the learned potential PET-OMAD-S v1.0.0, corrected to the DFT points so far, 10 runs (69 atoms): 543 to 3,454 s each on 16 vCPUs (AMD EPYC, Intel Xeon).", "PBEsol single point of a clean slab, with the search for lower states, in the DFT code (68 atoms): 247 s on 16 vCPUs (AMD EPYC).", "PBEsol states of a free atom in the DFT code (1 atoms): 30 s on 8 vCPUs (AMD EPYC).", "r²SCAN+rVV10 single point of a clean slab, with the search for lower states, in the DFT code (68 atoms): 1,183 s on 16 vCPUs (AMD EPYC).", "r²SCAN+rVV10 states of a free atom in the DFT code (1 atoms): 242 s on 8 vCPUs (AMD EPYC).", "r²SCAN+rVV10 points that settle a minimum, and its search for lower states, in the DFT code, 3 runs (69 atoms): 1,719 to 3,874 s each on 16 vCPUs (Intel Xeon).", "r²SCAN+rVV10 points that settle a saddle, and its search for lower states, in the DFT code, 2 runs (69 atoms): 2,692 to 4,881 s each on 16 vCPUs (AMD EPYC, Intel Xeon).", "RPBE relaxation of a bulk metal in the DFT code (1 atoms): 9 s on 8 vCPUs (AMD EPYC).", "RPBE relaxation of a clean slab, 2 runs (68 atoms): 87 to 258 s each on 16 vCPUs (AMD EPYC, Intel Xeon).", "RPBE single point of a clean slab, with the search for lower states, in the DFT code (68 atoms): 279 s on 16 vCPUs (AMD EPYC).", "RPBE states of a free atom in the DFT code (1 atoms): 49 s on 8 vCPUs (AMD EPYC).", "RPBE points that settle a minimum, and its search for lower states, in the DFT code, 9 runs (69 atoms): 286 to 1,404 s each on 16 vCPUs (AMD EPYC, Intel Xeon, Intel Xeon 6975P-C).", "RPBE points that settle a saddle, and its search for lower states, in the DFT code, 3 runs (69 atoms): 414 to 1,239 s each on 16 vCPUs (AMD EPYC, AMD EPYC 9755, Intel Xeon).", "search for sites and paths on the learned potential PET-OMat-S v1.0.0, corrected to the DFT points so far, 2 runs (69 atoms): 342 to 2,247 s each on 16 vCPUs (AMD EPYC).", "RPBE single points that steer the search in the DFT code, 5 runs (69 atoms): 85 to 387 s each on 16 vCPUs (AMD EPYC, Intel Xeon, Intel Xeon 6975P-C).", "search for sites and paths on the learned potential PET-OMat-S v1.0.0, corrected to the DFT points so far, 3 runs (69 atoms): 205 to 352 s each on 8 vCPUs (AMD EPYC, Intel Xeon)."]}